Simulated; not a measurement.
{"material": "amorphous SiO₂/largely crystalline HfO₂ with an oxide layer of 75% Ga and 25% Pr", "family": "dipole layers between amorphous silica and largely crystalline hafnia", "design": {"dopant": "Ga", "codopant": "Pr", "share": 25}, "added_cations_1e14_per_cm2": {"Ga": 5.44, "Pr": 1.81}, "method": "Learned potentials made this structure. NEP89 quenched the two films, and PET-MAD relaxed them, and then, with every mass set to 25 u, melted the middle of the stack at 5000 K, held it at 3200 K for 4.5 ps, cooled it to 1400 K in 9 ps and then to 100 K, and relaxed it. r²SCAN in our DFT code at 500 eV (PAW, Γ point, dipole correction) then relaxed it for up to 12 steps, towards 0.12 eV/Å. Atoms tagged 0 stayed where the potentials put them, and those tagged 2 moved as one body. The undoped stacks' and crystalline oxides' values were calculated beforehand in our DFT code, with the same PAW files. A threshold shift is the vacuum step of a blank, which is the same stack with a layer of HfO₂, less this stack's. The learned potential is poor for open 4f shells, so it melted La in place of Pr, and only the DFT relaxation tells the two apart. There Pr is trivalent, with its 4f electrons held in the core, so their levels are left out of the gap.", "check_against_measurements": "This method missed its check: for six elements, differences between mean shifts were 0.32 V off, where 0.25 was allowed and predicting no change gives 0.44. That supports a large change's direction, and not its size. The other quantities are unchecked. No measured shift was compared for Ga. No measured shift was compared for Pr.", "limits": "There is no silicon channel, gate metal or fixed charge, and the layer was put at the interface by hand. The potentials have no explicit long-range electrostatics. PET-MAD's energies favour large dipoles more than r²SCAN's do, so it probably exaggerates differences between layers. The slab's free faces can set its gap. The melt's height is fixed by an assumed volume for each oxide, which the added thickness mostly repeats.", "note": "This is one small glass. Its step scatters from glass to glass by 0.6 to 1.2 V, depending on the layer, so only the mean of many is a prediction. A state's shares are as our DFT code divides it among the atoms, and another division would give other shares.", "caution": "Some of these results are doubtful; see the notes after them.", "zero_of_the_shifts": "The blank only adds HfO₂ to HfO₂, which should shift nothing, yet its vacuum step lies 0.26 ± 0.05 V from that of the stack with no layer, for an unknown cause. So the zero of these shifts is unsure by about that much, and those from the blank were mostly more negative than the measured ones. This layer's mean shift is negative from the blank and positive from the stack with no layer, so the calculation doesn't show which way it moves a threshold.", "threshold_shift_of_all_cells_V": {"mean": -0.034, "standard_error": 0.068, "cells": 127, "mean_from_the_stack_with_no_layer": 0.227}, "r2SCAN": {"vacuum_step_hafnia_less_silica_eV": -1.619, "slab_gap_eV": 3.845, "highest_filled_state_shares": {"O": 0.94, "Si": 0.05, "Hf": 0.0, "Pr": 0.01, "Ga": 0.0}, "lowest_empty_state_shares": {"O": 0.41, "Si": 0.0, "Hf": 0.57, "Pr": 0.0, "Ga": 0.01}, "threshold_shift_V": 0.845, "largest_force_left_eV_per_angstrom": 0.109, "dopants": {"Ga": {"effective_coordination_number": 3.74, "oxygen_bond_angstrom": 1.857, "share_of_its_oxygens_on_Si": 0.44, "share_of_its_oxygens_on_Hf": 0.5}, "Pr": {"effective_coordination_number": 4.54, "oxygen_bond_angstrom": 2.412, "share_of_its_oxygens_on_Si": 0.6, "share_of_its_oxygens_on_Hf": 0.2}}, "Si_O_Si_bridges": 41, "oxygens_on_one_Si": 13, "O_O_bonds": 0}, "structure_from_the_learned_potentials": {"cell_angstrom": [10.5, 10.5, 29.0], "elements": "O O O O O O Si O O O O Si O Si O O O O O O Si Si O O O Si O O Si Si O O Si O O O Si Si O O O Si O Si O Si O O O O O Si Si Si O O Si Si O Si O Si O Si O O O Si O O O Si O O O Hf O O O Hf Hf Hf O O O Hf Hf O O O O O O O O O O O Hf O O Hf O Hf O Hf O O Hf Hf O O Hf O O Hf Hf Hf O O O O O Hf Hf Hf O O O O O O Hf O O O Hf Hf O O Hf Hf O O O O O Pr O Pr Ga O Ga O O O O Ga Ga Ga Ga O O O", "tags": "10001101011011010100010001101011110100110100101110011000110110110010001012112222121121221212222111111221211221212112211222212111121221121112221211111111111111111111", "positions_angstrom": [[0.147, 8.636, 15.051], [0.661, 9.747, 8.257], [6.392, 0.08, 5.992], [7.056, 6.276, 7.882], [0.921, 2.43, 12.449], [6.531, 4.501, 9.744], [3.548, 4.322, 8.504], [0.269, 0.044, 13.213], [1.014, 5.761, 5.634], [1.89, 8.914, 10.5], [2.425, 6.819, 17.993], [2.032, 4.522, 5.933], [4.977, 4.975, 11.812], [7.544, 9.522, 9.731], [0.21, 8.219, 6.139], [8.487, 2.103, 9.524], [8.786, 9.761, 6.982], [3.398, 5.26, 9.819], [6.623, 9.384, 8.406], [3.448, 2.837, 9.151], [7.683, 5.137, 8.812], [3.332, 9.7, 15.885], [4.848, 4.446, 7.534], [6.923, 8.059, 6.056], [3.56, 4.6, 5.281], [10.361, 5.72, 9.488], [0.246, 4.243, 9.958], [0.083, 6.417, 8.045], [1.561, 10.16, 9.554], [8.781, 2.547, 8.006], [8.824, 8.774, 10.042], [2.392, 4.84, 12.557], [9.972, 7.814, 13.789], [9.627, 6.242, 14.036], [0.452, 0.403, 5.878], [9.515, 1.736, 17.913], [10.4, 6.648, 6.435], [6.131, 1.59, 6.559], [0.666, 6.596, 10.609], [6.598, 0.002, 13.859], [1.228, 3.154, 5.484], [0.708, 10.139, 14.703], [7.602, 1.926, 7.118], [0.953, 1.858, 6.445], [6.272, 8.091, 12.75], [5.069, 4.354, 5.928], [8.752, 5.837, 9.81], [6.986, 0.258, 10.591], [7.408, 5.13, 12.292], [2.431, 1.623, 7.054], [10.278, 2.245, 7.499], [0.165, 1.121, 11.995], [7.802, 1.631, 10.916], [3.51, 1.493, 8.246], [5.62, 2.829, 5.607], [5.017, 1.381, 7.713], [7.136, 8.982, 13.821], [6.416, 4.27, 11.343], [8.871, 6.285, 5.949], [3.409, 5.431, 11.449], [0.708, 0.644, 10.529], [7.275, 6.494, 6.29], [3.125, 7.043, 11.69], [1.615, 7.634, 11.388], [2.263, 4.556, 7.545], [8.531, 4.134, 7.874], [9.048, 1.464, 11.917], [10.399, 9.663, 6.811], [6.222, 5.468, 5.535], [3.064, 0.186, 9.056], [0.807, 7.794, 12.792], [7.186, 9.444, 6.871], [5.814, 2.877, 15.009], [4.092, 10.253, 23.707], [0.826, 9.284, 19.477], [9.401, 8.229, 19.536], [9.328, 2.607, 21.705], [7.588, 7.813, 23.661], [7.594, 10.256, 23.71], [5.839, 3.854, 23.289], [5.879, 2.932, 19.618], [7.59, 1.196, 22.184], [7.693, 0.947, 16.269], [7.692, 1.469, 19.969], [4.089, 2.56, 23.656], [0.638, 0.333, 18.153], [4.094, 6.44, 22.183], [9.341, 0.076, 21.896], [4.082, 5.023, 16.364], [4.088, 5.004, 23.715], [9.355, 9.707, 18.072], [2.334, 2.6, 21.704], [0.594, 5.0, 23.719], [9.336, 7.854, 21.704], [5.843, 0.077, 21.892], [5.938, 9.476, 17.847], [9.371, 4.342, 18.024], [9.507, 3.354, 14.965], [2.305, 2.897, 19.628], [7.464, 6.723, 20.006], [0.562, 4.034, 19.887], [5.843, 9.106, 23.282], [5.837, 2.604, 21.701], [4.04, 5.37, 18.358], [7.589, 5.005, 23.719], [9.387, 2.939, 19.596], [5.835, 1.535, 18.174], [0.584, 2.558, 23.66], [9.338, 3.855, 23.294], [5.881, 8.126, 19.594], [5.842, 5.325, 21.899], [4.093, 1.47, 20.07], [7.591, 6.444, 22.189], [4.153, 6.726, 20.024], [4.061, 9.274, 19.588], [2.345, 9.102, 23.282], [0.595, 6.438, 22.187], [7.614, 0.274, 18.288], [2.392, 1.524, 18.132], [2.35, 7.849, 21.697], [7.583, 2.562, 23.662], [4.098, 7.811, 23.655], [9.342, 5.328, 21.907], [2.409, 8.029, 19.574], [4.091, 1.191, 22.182], [0.598, 5.505, 18.288], [0.64, 6.786, 20.013], [4.485, 0.344, 16.094], [0.544, 1.444, 19.964], [0.599, 7.808, 23.654], [7.572, 9.257, 19.778], [2.342, 5.322, 21.897], [9.342, 9.107, 23.287], [2.526, 9.691, 17.33], [9.304, 6.855, 18.138], [0.592, 10.249, 23.712], [7.659, 5.466, 18.323], [4.154, 0.396, 18.328], [4.102, 3.967, 19.853], [2.339, 0.074, 21.893], [0.59, 1.19, 22.186], [2.34, 3.854, 23.289], [5.804, 6.903, 17.883], [5.844, 7.853, 21.697], [8.698, 8.702, 13.345], [7.077, 8.311, 15.314], [6.722, 2.687, 11.519], [2.752, 6.115, 15.037], [5.883, 4.345, 18.081], [0.026, 4.373, 12.256], [5.756, 8.118, 16.468], [2.333, 10.026, 14.68], [6.268, 6.342, 13.076], [7.594, 5.269, 16.207], [4.033, 8.231, 15.705], [0.594, 5.558, 16.217], [0.232, 0.645, 15.908], [9.263, 1.917, 16.007], [6.124, 1.143, 15.223], [5.85, 4.528, 15.686], [9.383, 5.098, 15.566], [7.638, 4.016, 19.834], [5.285, 5.871, 14.47], [2.285, 4.307, 18.163]]}, "structure_after_r2SCAN": {"cell_angstrom": [10.5, 10.5, 29.0], "elements": "O O O O O O Si O O O O Si O Si O O O O O O Si Si O O O Si O O Si Si O O Si O O O Si Si O O O Si O Si O Si O O O O O Si Si Si O O Si Si O Si O Si O Si O O O Si O O O Si O O O Hf O O O Hf Hf Hf O O O Hf Hf O O O O O O O O O O O Hf O O Hf O Hf O Hf O O Hf Hf O O Hf O O Hf Hf Hf O O O O O Hf Hf Hf O O O O O O Hf O O O Hf Hf O O Hf Hf O O O O O Pr O Pr Ga O Ga O O O O Ga Ga Ga Ga O O O", "tags": "10001101011011010100010001101011110100110100101110011000110110110010001012112222121121221212222111111221211221212112211222212111121221121112221211111111111111111111", "positions_angstrom": [[0.409, 8.686, 14.932], [0.661, 9.747, 8.257], [6.392, 0.08, 5.992], [7.056, 6.276, 7.882], [1.205, 2.424, 12.322], [6.58, 4.42, 9.735], [3.548, 4.322, 8.504], [0.547, 0.051, 13.084], [1.014, 5.761, 5.634], [1.987, 8.824, 10.369], [2.969, 6.852, 17.64], [2.032, 4.522, 5.933], [5.134, 4.866, 11.811], [7.641, 9.418, 9.677], [0.21, 8.219, 6.139], [8.538, 2.046, 9.509], [8.786, 9.761, 6.982], [3.481, 5.249, 9.817], [6.623, 9.384, 8.406], [3.448, 2.837, 9.151], [7.683, 5.137, 8.812], [3.794, 9.693, 15.573], [4.848, 4.446, 7.534], [6.923, 8.059, 6.056], [3.56, 4.6, 5.281], [10.362, 5.728, 9.49], [0.232, 4.234, 9.92], [0.083, 6.417, 8.045], [1.598, 10.113, 9.511], [8.781, 2.547, 8.006], [8.898, 8.585, 9.818], [2.612, 4.903, 12.599], [10.308, 7.836, 13.655], [9.889, 6.279, 13.862], [0.452, 0.403, 5.878], [10.005, 1.775, 17.587], [10.4, 6.648, 6.435], [6.131, 1.59, 6.559], [0.759, 6.531, 10.642], [7.008, 0.019, 13.525], [1.228, 3.154, 5.484], [1.099, 10.108, 14.508], [7.602, 1.926, 7.118], [0.953, 1.858, 6.445], [6.718, 8.097, 12.396], [5.069, 4.354, 5.928], [8.757, 5.849, 9.801], [7.242, 0.122, 10.658], [7.658, 4.958, 12.186], [2.431, 1.623, 7.054], [10.278, 2.245, 7.499], [0.363, 1.163, 11.917], [7.956, 1.559, 10.933], [3.51, 1.493, 8.246], [5.62, 2.829, 5.607], [5.017, 1.381, 7.713], [7.567, 9.014, 13.466], [6.54, 4.146, 11.331], [8.871, 6.285, 5.949], [3.622, 5.404, 11.43], [0.76, 0.599, 10.462], [7.275, 6.494, 6.29], [3.362, 7.027, 11.577], [1.825, 7.563, 11.297], [2.263, 4.556, 7.545], [8.531, 4.134, 7.874], [9.247, 1.553, 11.914], [10.399, 9.663, 6.811], [6.222, 5.468, 5.535], [3.064, 0.186, 9.056], [1.198, 7.789, 12.771], [7.186, 9.444, 6.871], [6.38, 2.912, 14.701], [4.659, 10.335, 23.353], [1.369, 9.34, 19.167], [9.948, 8.282, 19.189], [9.896, 2.688, 21.351], [8.156, 7.895, 23.307], [8.162, 10.338, 23.355], [6.407, 3.936, 22.935], [6.428, 2.958, 19.262], [8.158, 1.277, 21.83], [8.226, 0.924, 15.891], [8.232, 1.528, 19.618], [4.657, 2.642, 23.302], [1.177, 0.384, 17.85], [4.662, 6.522, 21.829], [9.909, 0.158, 21.541], [4.566, 4.925, 16.07], [4.656, 5.085, 23.361], [9.909, 9.75, 17.746], [2.902, 2.682, 21.35], [1.162, 5.082, 23.365], [9.904, 7.936, 21.35], [6.411, 0.159, 21.538], [6.477, 9.489, 17.464], [9.916, 4.389, 17.647], [9.984, 3.399, 14.672], [2.854, 2.949, 19.281], [8.018, 6.797, 19.66], [1.091, 4.097, 19.549], [6.411, 9.187, 22.927], [6.404, 2.685, 21.347], [4.578, 5.399, 18.023], [8.157, 5.087, 23.365], [9.923, 2.996, 19.249], [6.386, 1.564, 17.799], [1.152, 2.64, 23.306], [9.906, 3.937, 22.94], [6.42, 8.181, 19.233], [6.41, 5.406, 21.545], [4.672, 1.529, 19.71], [8.159, 6.525, 21.835], [4.699, 6.794, 19.677], [4.619, 9.336, 19.241], [2.912, 9.184, 22.928], [1.162, 6.519, 21.833], [8.155, 0.304, 17.932], [2.943, 1.563, 17.803], [2.918, 7.931, 21.343], [8.151, 2.644, 23.308], [4.666, 7.893, 23.301], [9.91, 5.41, 21.553], [2.964, 8.095, 19.205], [4.658, 1.273, 21.828], [1.153, 5.555, 17.975], [1.209, 6.849, 19.665], [4.935, 0.362, 15.732], [1.089, 1.516, 19.623], [1.167, 7.89, 23.3], [8.107, 9.318, 19.419], [2.91, 5.404, 21.543], [9.91, 9.188, 22.933], [3.035, 9.699, 17.047], [9.851, 6.895, 17.806], [1.16, 10.331, 23.358], [8.192, 5.511, 18.016], [4.698, 0.438, 17.97], [4.652, 4.014, 19.516], [2.907, 0.156, 21.539], [1.158, 1.272, 21.832], [2.908, 3.936, 22.935], [6.323, 6.915, 17.55], [6.411, 7.934, 21.343], [9.124, 8.722, 13.012], [7.546, 8.312, 14.942], [6.806, 2.56, 11.504], [3.212, 6.114, 14.752], [6.43, 4.367, 17.757], [0.215, 4.358, 12.219], [6.233, 8.084, 16.099], [2.712, 9.908, 14.412], [6.813, 6.396, 12.92], [8.081, 5.288, 15.94], [4.5, 8.234, 15.395], [1.123, 5.589, 15.889], [0.778, 0.706, 15.674], [9.773, 1.934, 15.684], [6.618, 1.168, 14.896], [6.338, 4.544, 15.432], [9.868, 5.106, 15.386], [8.191, 4.077, 19.505], [5.827, 6.003, 14.329], [2.814, 4.354, 17.847]]}, "notes_on_the_results": {"known_limit": "Where our DFT code holds a lanthanide's 4f shell in the core, it uses pslibrary's PAW files with an added f projector. That projector was set by agreement with VASP, so a repeat in VASP isn't wholly independent. "}, "run_times": ["melt and quench of 2 cells with the learned potential PET-MAD, 64 runs (164 atoms): 2,189 to 5,315 s each on 4 vCPUs (AMD EPYC, Intel Xeon).", "r²SCAN relaxation in our DFT code, 127 runs (164 atoms): 112 to 1,288 s each on 16 vCPUs (AMD EPYC, Intel Xeon).", "HSE06 single point in our DFT code, 4 runs (164 atoms): 423 to 804 s each on 16 vCPUs (AMD EPYC, Intel Xeon).", "r²SCAN relaxation in our DFT code (164 atoms): 599 s on 16 vCPUs (AMD EPYC)."]}